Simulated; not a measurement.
{"property": "core-level binding energies and their shifts (XPS)", "surface": "bare monoclinic ZrO₂(-111)", "species": "What this step leaves on the surface.", "step": "Dissociative adsorption, on bare monoclinic ZrO₂(-111): Hf(NMe₂)₄ dissociates at its bond to NMe₂", "equation": "Hf(NMe₂)₄ → Hf(NMe₂)₃* + NMe₂*", "notation": "A star marks what is bound to the surface. NMe₂ is dimethylamido.", "molecules": ["Hf(NMe₂)₄, tetrakis(dimethylamido)hafnium (TDMAH)"], "structure_from": "r²SCAN+rVV10 in our DFT code relaxed it, after a search with a learned potential. In that functional the step's energy is -4.01 eV, where a negative one is downhill. That doesn't show that the step occurs, and the product may have lower forms.", "series": ["Core levels after a step on several surfaces: Hf(NMe₂)₄ dissociates at its bond to NMe₂, changing the surface", "Core levels after a step on bare monoclinic ZrO₂(-111): M(NMe₂)₄ dissociates at its bond to NMe₂, changing the central atom M", "Core levels after a step on bare monoclinic ZrO₂(-111): HfL₄ dissociates at its bond to L, changing the ligand L", "Core levels after a step on bare monoclinic ZrO₂(-111): Hf(NMe₂)₄ loses one NMe₂ after another, the first as it arrives from the gas, changing the number of ligands already lost"], "slab": "The slab was cut from the bulk crystal, with 3 trilayers, of which the lowest is held. Its back is bare and relaxed. Here its cell has 72 O, 36 Zr, Hf, 8 C, 4 N and 24 H in all, on 1.33 nm², which makes 0.75 of the added species per nm².", "definition": "A binding energy is the energy that takes one electron out of that atom's core shell, with the other electrons relaxed and the nuclei held, as in the main line of an X-ray photoelectron spectrum (XPS). It counts from the clean face's vacuum level, with the substrate's own lines held where they are on the clean face, as spectra are aligned in practice. A measured spectrum counts from the sample's Fermi level, and so lies several eV lower, so it's the distances between the lines here, the substrate's included, that compare with one. A shift is this line less the other, so that a positive one is a higher binding energy. Its initial-state part is the change in the depth of the shell's Kohn–Sham level without a hole, and its final-state part is the rest, which is negative where the hole is better screened. Satellites, multiplets and vibrations are left out.", "method": "Plane-wave PAW DFT in VASP 6.6.1, in r²SCAN, HSE06 and PBEsol, all on that one structure, with a cutoff of 450 eV, real-space projectors, Gaussian smearing of 0.05 eV, the Γ point, and the Coulomb kernel cut off across the vacuum. The PAW files are O, Zr_sv, Hf_sv_GW, C, N_GW and H. Each energy is the difference of two self-consistent total energies, with and without the hole (ΔSCF). The hole is spherical and has no spin, and the rest of the core is frozen. The runs have no spin. The electron leaves the slab. Our own classical correction turns the thin slab, with a hole in every cell, into a thick solid with one hole. It treats the hole as a charge in a layered dielectric (after Komsa and Pasquarello, Phys. Rev. Lett. 110, 095505, 2013), whose permittivity is the slab's own answer to a field in r²SCAN. With a hole the bands' fillings are held, with few or no empty bands, so VASP's warnings of too few bands and of their order are expected. The energy is minimised until a step gains under 3 meV, or for at most 16 steps (twice, if those still gain over 30), in PBEsol from the ground state's orbitals, and then in each other functional from the last one's. That aims at the state which grows out of the ground state, though where the hole pulls an empty level down, electrons can drift into it. Charges are Bader's, from critic2, and count the hole's own. They're only a rough guide to a shift, since a hole makes its atom's basin swell, and the border between two atoms of one element moves easily. So a species' gain of Bader electrons overstates what the hole draws from the slab, most of all where its atom is bonded to the surface. A bond here is a distance within about 0.4 Å of the sum of two covalent radii.", "scale": "The calculation gives only differences, so each functional is made to match one measured line of each element, which no shift depends on: Hf 4f7/2 at 14.2 eV from the Fermi level in hafnium (as given by the X-Ray Data Booklet), with HSE06 made to match r²SCAN on HfCl4 gas instead; N 1s at 405.52 eV in NH3 gas (as given by Jana and Herbert, 2023); C 1s at 290.84 eV in CH4 gas (as given by Wang and Chong, 2025); O 1s at 539.9 eV in H2O gas (as given by Ozaki et al., 2016); Zr 3d5/2 at 178.8 eV from the Fermi level in zirconium (as given by the X-Ray Data Booklet), with HSE06 made to match r²SCAN on ZrCl4 gas instead. ", "known_errors": "Our lab check was on OH, water and small molecules on oxides, half of them on TiO₂. r²SCAN missed 14 measured shifts between two lines of one element in one sample by 0.30 eV on average, or 11% of their mean size (HSE06 by 0.31 eV and PBEsol by 0.29 eV), and by 1.1 at most, and had the right sign in 14 of the 14 of 0.2 eV or more. It missed 4 distances between lines of unlike elements by 0.34 eV on average, or 0.16% (HSE06 by 0.26 eV and PBEsol by 0.53 eV), and by 0.5 at most. That met our own marks. It had no case like this one, with such a species on this sort of substrate, so these values' errors may be larger. A transition metal's own line in a compound is less sure: r²SCAN missed 6 measured shifts of Ti, Cr, Fe and Co between gases by 0.45 eV on average, or 18% (HSE06 by 0.30 eV). The scale of Hf and Zr is set in a metallic crystal, and carries over to other materials less well. On such scales r²SCAN's binding energies of gases were off from measurements by -0.1 to +0.1 eV for Sn, -1.2 to -0.3 eV for Ti, -1.1 to -0.3 eV for Cr, +0.3 to +0.4 eV for Fe and +0.2 to +0.9 eV for Co (at most 0.3%), and no other element was tested. A distance between such a line and another element's has that error too, and shifts between like compounds should be surer. On the molecules by which we chose the PAW files, r²SCAN's shifts differed on average from those of all-electron PySCF, whose whole core relaxes, by 0.04 eV for Hf (2%; 3 molecules; 0.25 eV in the final-state part alone), 0.04 eV for N (1%; 8 molecules; 0.02 eV in the final-state part alone), 0.05 eV for C (1%; 10 molecules; 0.03 eV in the final-state part alone), 0.03 eV for O (2%; 8 molecules; 0.05 eV in the final-state part alone) and 0.05 eV for Zr (2%; 4 molecules; 0.05 eV in the final-state part alone). In tests on a few insulators and semiconductors, a line moved by 0.03 eV on average and 0.16 at most with the holes twice as far apart, at the same coverage (21 holes, in PBEsol); by 0.03 eV on average and 0.10 at most with a thicker slab (9 holes, in PBEsol); by 0.01 eV on average and 0.08 at most with a finer k-mesh (15 holes, in PBEsol); by 0.03 eV on average and 0.13 at most with a cutoff of 600 eV and exact projectors (9 holes, in r²SCAN). Between our thin slabs of one compound, the distance of the substrate's own lines from each other varies by up to about 0.4 eV (0.7 in SrTiO₃). No shift of a surface species from a free molecule was checked against measurements, and such a one also has the error of the face's vacuum level. The lines are for this coverage, and include the field of the species in the other cells. In three PBEsol tests outside metals, a quarter of the coverage moved a line by 0.14 to 0.37 eV, or 14 to 27% of the species' change to the vacuum level. A line also depends on its structure: bonds 0.02 Å shorter moved one molecule's Hf 4f by 0.22 eV.", "substrate": {"about": "Its own lines are of a hole on one atom near the clean slab's middle, which is only 4 Å under its outermost atoms, moved by their initial-state shifts to the mean of that element's atoms there.", "binding_energy_eV": {"Zr 3d5/2": {"r²SCAN": 186.73, "HSE06": 186.76, "PBEsol": 186.43}, "O 1s": {"r²SCAN": 535.15, "HSE06": 535.18, "PBEsol": 535.34}}, "standard_deviation_of_those_atoms'_levels_in_r²SCAN_eV": {"Zr": 0.09, "O": 0.29}, "electronic_permittivity_in_the_slab's_middle_in_r²SCAN": 4.9, "change_of_the_vacuum_level_from_the_clean_face's_in_r²SCAN_eV": -0.62}, "lines": [{"line": "Hf 4f7/2", "atom": "Hf1", "which_is": "Hf in C6H18HfN3, bonded to 3 N, and to 3 O of the surface", "atoms_like_it_with_itself": 1, "bond_lengths_ang": {"N": [2.03, 2.2, 2.21], "surface O": [1.98, 2.27, 2.32]}, "height_over_the_clean_face's_outermost_heavy_atom_ang": 1.1, "binding_energy_eV": {"r²SCAN": 20.92, "HSE06": 20.9, "PBEsol": 20.62}, "shifts": [{"from": "free Hf(NMe2)4's Hf bonded to 4 N", "eV": {"r²SCAN": 0.72, "HSE06": 0.71, "PBEsol": 0.7}, "initial-state_part_in_r²SCAN_eV": 1.68, "final-state_part_in_r²SCAN_eV": -0.96}], "in_r²SCAN": {"bader_charge_without_and_with_the_hole_e": [2.47, 2.52], "species'_gain_of_bader_electrons_with_the_hole": 0.4, "correction_for_the_hole's_images_already_included_eV": 2.58}}, {"line": "N 1s", "atom": "N2", "which_is": "N in C2H6N, bonded to 2 C, and to Zr of the surface", "atoms_like_it_with_itself": 1, "bond_lengths_ang": {"C": [1.45, 1.45], "surface Zr": [2.09]}, "height_over_the_clean_face's_outermost_heavy_atom_ang": 1.3, "binding_energy_eV": {"r²SCAN": 401.95, "HSE06": 401.94, "PBEsol": 402.19}, "shifts": [{"from": "free Hf(NMe2)4's N bonded to 2 C and Hf", "eV": {"r²SCAN": -1.01, "HSE06": -1.07, "PBEsol": -0.94}, "initial-state_part_in_r²SCAN_eV": 0.25, "final-state_part_in_r²SCAN_eV": -1.26}], "in_r²SCAN": {"bader_charge_without_and_with_the_hole_e": [-1.29, -1.2], "species'_gain_of_bader_electrons_with_the_hole": 0.31, "correction_for_the_hole's_images_already_included_eV": 2.53}}, {"line": "C 1s", "atom": "C3", "which_is": "C in C6H18HfN3, bonded to 3 H and N", "atoms_like_it_with_itself": 6, "bond_lengths_ang": {"H": [1.09, 1.1, 1.1], "N": [1.45]}, "height_over_the_clean_face's_outermost_heavy_atom_ang": 4.1, "binding_energy_eV": {"r²SCAN": 290.79, "HSE06": 290.8, "PBEsol": 290.79}, "shifts": [{"from": "free Hf(NMe2)4's C bonded to 3 H and N (the mean of 8 such atoms, at 290.92 eV in r²SCAN, which lie from 290.85 to 290.98)", "eV": {"r²SCAN": -0.13, "HSE06": -0.14, "PBEsol": -0.1}, "initial-state_part_in_r²SCAN_eV": 0.78, "final-state_part_in_r²SCAN_eV": -0.91}], "in_r²SCAN": {"bader_charge_without_and_with_the_hole_e": [0.38, -0.74], "species'_gain_of_bader_electrons_with_the_hole": 0.21, "range_of_the_like_atoms'_initial-state_shifts_from_this_one_eV": [-0.3, 0.27], "correction_for_the_hole's_images_already_included_eV": 2.94}}, {"line": "N 1s", "atom": "N4", "which_is": "N in C6H18HfN3, bonded to 2 C and Hf, and to Zr of the surface", "atoms_like_it_with_itself": 2, "bond_lengths_ang": {"C": [1.46, 1.47], "Hf": [2.2], "surface Zr": [2.36]}, "height_over_the_clean_face's_outermost_heavy_atom_ang": 1.3, "binding_energy_eV": {"r²SCAN": 403.01, "HSE06": 403.11, "PBEsol": 403.19}, "shifts": [{"from": "free Hf(NMe2)4's N bonded to 2 C and Hf", "eV": {"r²SCAN": 0.05, "HSE06": 0.1, "PBEsol": 0.06}, "initial-state_part_in_r²SCAN_eV": 1.12, "final-state_part_in_r²SCAN_eV": -1.07}], "in_r²SCAN": {"bader_charge_without_and_with_the_hole_e": [-1.34, -1.23], "species'_gain_of_bader_electrons_with_the_hole": 0.23, "range_of_the_like_atoms'_initial-state_shifts_from_this_one_eV": [0.0, 0.34], "correction_for_the_hole's_images_already_included_eV": 2.57}}, {"line": "N 1s", "atom": "N5", "which_is": "N in C6H18HfN3, bonded to 2 C and Hf", "atoms_like_it_with_itself": 1, "bond_lengths_ang": {"C": [1.45, 1.45], "Hf": [2.03]}, "height_over_the_clean_face's_outermost_heavy_atom_ang": 2.8, "binding_energy_eV": {"r²SCAN": 402.76, "HSE06": 402.77, "PBEsol": 402.96}, "shifts": [{"from": "free Hf(NMe2)4's N bonded to 2 C and Hf", "eV": {"r²SCAN": -0.2, "HSE06": -0.23, "PBEsol": -0.17}, "initial-state_part_in_r²SCAN_eV": 0.81, "final-state_part_in_r²SCAN_eV": -1.01}], "in_r²SCAN": {"bader_charge_without_and_with_the_hole_e": [-1.3, -1.2], "species'_gain_of_bader_electrons_with_the_hole": 0.24, "correction_for_the_hole's_images_already_included_eV": 2.75}}, {"line": "C 1s", "atom": "C6", "which_is": "C in C2H6N, bonded to 3 H and N", "atoms_like_it_with_itself": 2, "bond_lengths_ang": {"H": [1.09, 1.1, 1.1], "N": [1.45]}, "height_over_the_clean_face's_outermost_heavy_atom_ang": 2.1, "binding_energy_eV": {"r²SCAN": 289.78, "HSE06": 289.77, "PBEsol": 289.82}, "shifts": [{"from": "free Hf(NMe2)4's C bonded to 3 H and N (the mean of 8 such atoms, at 290.92 eV in r²SCAN, which lie from 290.85 to 290.98)", "eV": {"r²SCAN": -1.14, "HSE06": -1.17, "PBEsol": -1.08}, "initial-state_part_in_r²SCAN_eV": 0.01, "final-state_part_in_r²SCAN_eV": -1.15}], "in_r²SCAN": {"bader_charge_without_and_with_the_hole_e": [0.41, -0.75], "species'_gain_of_bader_electrons_with_the_hole": 0.21, "range_of_the_like_atoms'_initial-state_shifts_from_this_one_eV": [0.0, 0.31], "correction_for_the_hole's_images_already_included_eV": 2.63}}, {"line": "O 1s", "atom": "O7", "which_is": "surface O bonded to 3 Zr, and to Hf of the species", "atoms_like_it_with_itself": 2, "bond_lengths_ang": {"Zr": [2.22, 2.29, 2.39], "species Hf": [2.27]}, "height_over_the_clean_face's_outermost_heavy_atom_ang": -0.5, "binding_energy_eV": {"r²SCAN": 535.15, "HSE06": 535.18, "PBEsol": 535.34}, "shifts": [{"from": "the substrate's own line", "eV": {"r²SCAN": 0.0, "HSE06": 0.0, "PBEsol": 0.0}, "initial-state_part_in_r²SCAN_eV": 0.03, "final-state_part_in_r²SCAN_eV": -0.03}], "in_r²SCAN": {"bader_charge_without_and_with_the_hole_e": [-1.37, -0.84], "range_of_the_like_atoms'_initial-state_shifts_from_this_one_eV": [0.0, 0.13], "correction_for_the_hole's_images_already_included_eV": 2.42}}, {"line": "Zr 3d5/2", "atom": "Zr8", "which_is": "surface Zr bonded to 6 O, and to N of the species", "atoms_like_it_with_itself": 3, "bond_lengths_ang": {"O": [2.03, 2.11, 2.13, 2.18, 2.22, 2.39], "species N": [2.34]}, "height_over_the_clean_face's_outermost_heavy_atom_ang": -0.9, "binding_energy_eV": {"r²SCAN": 186.59, "HSE06": 186.64, "PBEsol": 186.29}, "shifts": [{"from": "the substrate's own line", "eV": {"r²SCAN": -0.14, "HSE06": -0.12, "PBEsol": -0.14}, "initial-state_part_in_r²SCAN_eV": -0.09, "final-state_part_in_r²SCAN_eV": -0.05}], "in_r²SCAN": {"bader_charge_without_and_with_the_hole_e": [2.61, 2.62], "range_of_the_like_atoms'_initial-state_shifts_from_this_one_eV": [-0.2, 0.03], "correction_for_the_hole's_images_already_included_eV": 2.39}}, {"line": "O 1s", "atom": "O9", "which_is": "surface O bonded to 2 Zr, and to Hf of the species", "atoms_like_it_with_itself": 1, "bond_lengths_ang": {"Zr": [2.07, 2.22], "species Hf": [1.98]}, "height_over_the_clean_face's_outermost_heavy_atom_ang": 0.0, "binding_energy_eV": {"r²SCAN": 535.02, "HSE06": 535.03, "PBEsol": 535.22}, "shifts": [{"from": "the substrate's own line", "eV": {"r²SCAN": -0.13, "HSE06": -0.15, "PBEsol": -0.12}, "initial-state_part_in_r²SCAN_eV": -0.3, "final-state_part_in_r²SCAN_eV": 0.17}], "in_r²SCAN": {"bader_charge_without_and_with_the_hole_e": [-1.27, -0.78], "correction_for_the_hole's_images_already_included_eV": 2.44}}], "agreement_of_the_functionals": {"shifts_whose_sign_they_agree_on": 7, "shifts_whose_sign_they_disagree_on": 0, "other_shifts_within_0.1_eV_of_zero_in_one_or_more": 2, "their_mean_span": "0.05 eV, or 12% of the shifts' mean size"}, "clean_face's_top_atoms'_binding_energies_in_r²SCAN_eV": ["O bonded to 2 Zr, 0.0 Å deep: 534.21", "Zr bonded to 6 O, 1.4 Å deep: 186.75", "O bonded to 3 Zr, 0.4 Å deep: 534.88", "Zr bonded to 7 O, 1.4 Å deep: 186.50", "O bonded to 4 Zr, 2.1 Å deep: 535.05", "O bonded to 3 Zr, 0.9 Å deep: 534.73", "O bonded to 3 Zr, 2.5 Å deep: 534.99"], "structure": {"about": "In Å, with z along the outward normal. The atoms with lines are numbered, and the rest of the species and the slab's nearest atoms follow.", "cell_ang": [[11.97, 0.0, 0.0], [-4.981, 11.115, 0.0], [0.0, 0.0, 24.0]], "atoms": ["Hf1 0.00 0.00 0.00", "N2 5.41 1.85 0.20", "C3 0.48 -0.51 3.03", "N4 -1.06 -1.91 0.23", "N5 1.02 -0.08 1.76", "C6 5.73 2.99 1.03", "O7 -1.64 0.14 -1.55", "Zr8 -0.63 2.27 -1.98", "O9 1.11 1.25 -1.06", "C 5.65 0.64 0.95", "H 5.56 3.92 0.50", "H 5.12 2.99 1.95", "H 6.79 2.98 1.35", "H 5.25 0.72 1.97", "H 6.73 0.41 1.06", "H 5.18 -0.23 0.49", "C -0.35 -3.04 0.83", "C -2.40 -1.82 0.83", "H -0.85 -3.99 0.60", "H 0.67 -3.10 0.46", "H -0.31 -2.95 1.92", "H -3.00 -1.04 0.35", "H -2.36 -1.59 1.91", "H -2.95 -2.76 0.71", "C 2.36 0.45 1.92", "H 2.77 0.79 0.96", "H 3.04 -0.31 2.33", "H 2.37 1.31 2.61", "H -0.54 -0.87 2.93", "H 1.08 -1.32 3.48", "H 0.48 0.32 3.76", "C -0.29 2.89 1.11", "N -1.05 1.92 0.30", "C -2.45 2.01 0.69", "H 0.77 2.87 0.82", "H -0.68 3.91 0.96", "H -0.36 2.65 2.17", "H -3.07 1.29 0.14", "H -2.59 1.77 1.76", "H -2.86 3.01 0.52", "O 0.71 3.80 -2.02", "Zr 2.14 0.35 -2.62", "Zr 5.15 1.86 -1.87", "O 0.36 1.23 -3.52", "O -2.40 2.18 -3.17", "O -1.74 4.10 -1.56", "Zr -1.26 -1.98 -2.11", "Zr -3.68 0.61 -2.49", "O 0.88 -1.25 -1.75", "O -7.47 4.02 -1.60", "O 3.92 0.16 -1.56", "O -2.46 -3.55 -1.56", "O -4.69 4.95 -1.10", "O -3.22 -1.42 -2.96", "O 0.02 -3.64 -2.16", "O -5.55 0.05 -1.99", "Zr -6.88 -1.62 -1.97", "O 3.09 2.28 -2.94", "Zr -6.26 5.76 -2.02", "O -5.36 -2.51 -1.08", "O -4.77 2.41 -2.26", "Zr 1.95 -3.09 -2.49", "Zr -3.63 4.10 -2.53", "Zr -0.53 5.62 -2.26"]}, "run_times": ["the ground state of a slab in VASP, in PBEsol and then r²SCAN and then HSE06, with its answer to a field (145 atoms): 5,323 s on 16 vCPUs (AMD EPYC).", "a core hole of a slab in VASP, in PBEsol and then r²SCAN and then HSE06, 9 runs (145 atoms): 1,623 to 4,052 s each on 16 vCPUs (AMD EPYC, Intel Xeon)."]}